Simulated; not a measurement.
{"formula": "Bi2GeO5", "space_group": "C2/c", "property": "Seebeck coefficient against doping and temperature", "of": {"carriers": "electrons"}, "method": {"name": "Boltzmann equation at a constant relaxation time, on r²SCAN's bands with spin–orbit coupling", "program": "The DFT code and BoltzTraP2 26.3.1", "known_error": "In our only tests with gaps over 1 eV in r²SCAN, on three oxides and TiCoSb, whose gaps reach 2.2 eV, it fell short of all 14 measured coefficients, typically by a third. Our checks add no k-points between the lines that a note describes, so a value can occasionally be off by several times what they show, above all where many bands cross near an edge, as in a supercell."}, "notes": ["Each mass is that of one parabolic band with as many electrons and the same conductivity or Seebeck coefficient.", "The values without an axis are for grains of all orientations side by side. In so low a symmetry the axes are the conductivity's principal ones, which are found anew at each doping and temperature.", "While one sign of carrier conducts, the coefficient depends on how the relaxation time changes with energy, and not on its length. The second set of values has scattering in proportion to the density of states, which in doped crystals missed measurements by more, nearly always falling short, and sometimes had the wrong sign.", "The highest power factor is sought among the dopings of 10¹⁷ to 10²¹ per cm³ that give the coefficient the carriers' own sign, and leave the Fermi level within 0.5 eV of the gap.", "Doping only moves the Fermi level in the static crystal's bands, which is crude at 10²¹ per cm³. Phonon drag and polarons are left out, and whether the crystal can be so doped or so heated isn't calculated.", "The remaining notes are on the crystal's structure and ground state.", "With spin–orbit coupling a gap in r²SCAN is usually too narrow, so it needn't be nearer the real one than the gap without."], "caution": "The crystal's structure or ground state is in some doubt; see the notes after the results.", "values": {"net_doping_per_cm3": [1e+18, 1e+19, 1e+20, 1e+21], "seebeck_coefficient_microvolt_per_K": {"300 K": [-560, -364, -180, -36], "600 K": [-646, -448, -253, -72], "900 K": [-688, -490, -292, -102]}, "seebeck_coefficient_with_scattering_by_density_of_states_microvolt_per_K": {"300 K": [-493, -297, -115, -16], "600 K": [-588, -390, -197, -36], "900 K": [-639, -441, -245, -63]}, "seebeck_coefficient_by_axis_microvolt_per_K": {"best conducting": {"300 K": [-570, -373, -190, -43], "600 K": [-654, -456, -260, -73], "900 K": [-691, -493, -295, -99]}, "second": {"300 K": [-557, -360, -173, -3], "600 K": [-628, -430, -233, -54], "900 K": [-667, -469, -271, -98]}, "third": {"300 K": [-547, -350, -169, -57], "600 K": [-655, -458, -266, -94], "900 K": [-710, -512, -315, -115]}}, "conductivity_over_relaxation_time_1e18_per_ohm_m_s": {"300 K": [0.024, 0.24, 2.2, 12], "600 K": [0.017, 0.16, 1.6, 10], "900 K": [0.012, 0.12, 1.2, 8.3]}, "conductivity_over_relaxation_time_by_axis_1e18_per_ohm_m_s": {"best conducting": {"300 K": [0.032, 0.32, 3.0, 20], "600 K": [0.024, 0.24, 2.3, 16], "900 K": [0.018, 0.18, 1.8, 13]}, "second": {"300 K": [0.025, 0.25, 2.3, 9.8], "600 K": [0.016, 0.16, 1.5, 7.9], "900 K": [0.011, 0.1, 1.0, 6.4]}, "third": {"300 K": [0.014, 0.14, 1.2, 7.3], "600 K": [0.0095, 0.094, 0.89, 6.5], "900 K": [0.0074, 0.074, 0.72, 5.6]}}, "fermi_level_above_the_conduction_band_bottom_eV": {"300 K": [-0.1, -0.04, 0.03, 0.16], "600 K": [-0.27, -0.15, -0.03, 0.14], "900 K": [-0.47, -0.29, -0.11, 0.11]}, "conductivity_mass_in_electron_masses": {"300 K": [1.2, 1.2, 1.3, 2.3], "600 K": [1.7, 1.7, 1.8, 2.8], "900 K": [2.3, 2.4, 2.4, 3.4]}, "seebeck_mass_in_electron_masses": {"300 K": [1.7, 1.7, 1.7, 1.2], "600 K": [1.6, 1.6, 1.6, 1.2], "900 K": [1.5, 1.5, 1.5, 1.2]}, "highest_power_factor_over_relaxation_time_1e10_W_per_m_K2_s": {"300 K": 7.2, "600 K": 11, "900 K": 13}, "doping_at_that_power_factor_per_cm3": {"300 K": 1e+20, "600 K": 2e+20, "900 K": 3e+20}, "seebeck_coefficient_at_that_power_factor_microvolt_per_K": {"300 K": -153, "600 K": -181, "900 K": -189}, "gap_of_these_bands_eV": 2.71}, "structure": {"cell": {"a": 15.097, "b": 7.027, "c": 11.242, "beta": 122.27}, "sites": [["Bi", "8f", 0.0461, 0.2442, 0.4911], ["Bi", "8f", 0.1431, 0.1114, 0.8463], ["Ge", "8f", 0.1825, 0.4088, 0.3141], ["O", "8f", 0.0239, 0.086, 0.9079], ["O", "8f", 0.0883, 0.5072, 0.1515], ["O", "8f", 0.1263, 0.2017, 0.3339], ["O", "8f", 0.1982, 0.1339, 0.6727], ["O", "8f", 0.2046, 0.4357, 0.9504]], "relaxed_in": "r²SCAN", "starting_structure": "a calculated one from the Alexandria database"}, "ground_state": {"method": "r²SCAN", "program": "dft", "energy_above_hull_meV_per_atom": 51, "magnetic_order": "none"}, "notes_on_the_results": {"notes": ["The bands have a gap of 2.71 eV, against a gap of 3.11 eV without spin–orbit coupling.", "Within 0.3 eV of their bottom, the conduction bands have minima at the zone-boundary point k = (0.5, 0.5, −0.5) (2 valleys) and at a point near k = (0, 0.5, 0.5) (2 valleys, 0.25 eV higher). Here k is in the reciprocal axes of the conventional cell. Valleys with a barrier of under 15 meV between them count as one. Where two bands cross, the interpolation can make the crossing look like a valley.", "The sums count the calculated bands' states within 1.2 eV of the band edges, with BoltzTraP2's limit on the Fermi function's argument (fd._FD_XMAX) set to 60. For the second set, our script finds the mean squared velocity at each energy in bins of 0.005 meV, on up to eight randomly shifted k-meshes.", "BoltzTraP2 interpolated the bands from 769 k-points that symmetry leaves distinct, and misses further points near the edges by about 1 meV. The crystal's lattice planes lie up to 9.5 Å apart, so each k-point near a band edge was put on a line of 16 across the zone, at right angles to those planes. As a check, the sums were repeated with lines of half as many, and with a Fourier series that is smoother from one line to the next, each time with other random shifts. That changes the given tables of Seebeck coefficients and conductivities by 2% or less, with a coefficient's size taken as at least 86 μV/K and at most 500.", "The remaining notes are on the crystal's structure and ground state.", "Another structure of this formula, one from the Materials Project in space group Cmc2_1, lies 43 meV per atom below the crystal.", "The ground state's band edges weren't searched for again with spin–orbit coupling, so its gap with that may be too wide.", "Without spin–orbit coupling, a wide gap in r²SCAN of an oxide of Bi is typically within about 10% of the measured edge of absorption."]}, "run_times": {"this_property": ["r²SCAN+SOC single point with band energies, 2 runs (32 atoms, 24 k-points): 88 s (bands at 31 k-points) and 2.2 min (bands at 69 k-points) on 16 vCPUs (Intel Xeon).", "r²SCAN+SOC single point with band energies, 6 runs (32 atoms, 24 k-points): from 2.5 min (bands at 120 k-points) to 6.2 min (bands at 119 k-points) on 16 vCPUs (Intel Xeon), summing to 25 min.", "BoltzTraP2, band interpolation and Boltzmann transport, 3 runs (32 atoms, 14 bands): from 12 s (389 irreducible k-points) to 21 s (769 irreducible k-points) on 4 vCPUs (AMD EPYC), summing to 50 s.", "BoltzTraP2, band interpolation and search for valleys (32 atoms, 14 bands, 60 irreducible k-points): 1 s on 4 vCPUs (AMD EPYC).", "Together these used 7.6 vCPU-hours."]}}